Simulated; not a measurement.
{"formula": "Li2SrCu2P2", "space_group": "R-3m", "property": "band gap", "method": {"name": "HSE06, without phonons or spin–orbit coupling", "program": "dft", "known_error": "In our tests HSE06 closed several narrow gaps, of up to 0.3 eV, and an optical one of 0.75 eV. A zero can also be false where the real crystal has a lower symmetry."}, "values": {"band_gap_eV": 0.0}, "structure": {"cell": {"a": 4.05, "c": 24.154}, "sites": [["Li", "6c", 0, 0, 0.1386], ["Sr", "3a", 0, 0, 0], ["Cu", "6c", 0, 0, 0.4275], ["P", "6c", 0, 0, 0.2451]], "relaxed_in": "r²SCAN", "starting_structure": "a calculated one from the Alexandria database"}, "ground_state": {"method": "r²SCAN", "program": "dft", "energy_above_hull_meV_per_atom": 0, "band_gap_eV": 0.0, "magnetic_order": "none"}, "notes_on_the_results": {"notes": ["The valence and conduction bands overlap, by at least 0.07 eV."]}, "run_times": {"this_property": ["HSE06 single point with band energies (7 atoms, 196 k-points, bands at 2 k-points): 27 s on 16 vCPUs (Intel Xeon)."]}}